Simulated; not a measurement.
{"formula": "Mo5Pt3", "space_group": "Cmmm", "property": "orbital make-up of the electronic states", "method": {"name": "r²SCAN, with Löwdin's projections of the states", "program": "our DFT code", "known_error": "In our tests on 61 crystals, our DFT code and VASP agreed within 0.05 eV on a centre and 1 point on a share nine times in ten, but another choice of orbitals often changes a share by 10 to 60% of itself, and typically moves a centre by 0.1 eV, or by 0.3 for an early metal's d and 0.7 for a metal's p."}, "notes": ["Our DFT code projects the states on free atoms' orbitals, made orthogonal by Löwdin's method, and our own script averages over energy, so counts and shares are approximate.", "A shell's centre is the mean energy of the middle 80% of its filled states, over all its element's atoms, and its marks are the means around their 10% and 90% points. Its count includes its share of the bonds, so a formally empty shell has one too.", "Energies are from the Fermi level, and states are counted down to −12 eV, or −17 for Mo 4d. A shell may have gaps between its marks, so its centre is a mean and needn't be a level. Weight in a distant band can pull a mark far out, and the centre too.", "Densities of states are of both spins, and are converged to about 5%, except beside narrow peaks and in dips. Those at the Fermi level are averaged over about 0.1 eV, so beside a steep edge they take in its tail.", "The rest of the states lies in shells that aren't named, such as most elements' outer s, or in no orbital, as between the atoms. Most metals' empty p shells aren't projected on, so their neighbours' counts and shares take in part of that weight.", "These states are calculated without spin–orbit coupling, which would split Pt 5d."], "values": {"filled_shells": {"Mo 4d": {"electrons_per_atom": 5.2, "centre_eV": -2.73, "lower_mark_eV": -5.8, "upper_mark_eV": -0.7}, "Pt 5d": {"electrons_per_atom": 8.8, "centre_eV": -4.34, "lower_mark_eV": -6.2, "upper_mark_eV": -1.8}}, "states_at_the_fermi_level_per_eV_per_atom": 0.66, "mean_states_per_eV_per_atom_in_ranges_from_the_fermi_level": {"−1.5 to 0 eV": 0.87, "−0.3 to 0 eV": 0.62, "0 to 0.3 eV": 0.77, "0 to 1.5 eV": 0.83}, "shares_at_the_fermi_level_percent": {"Mo 4d": 72, "Pt 5d": 17, "the rest": 10}, "states_at_the_fermi_level_per_eV_per_atom_of_its_element": {"Mo 4d": 0.77, "Pt 5d": 0.31}}, "structure": {"cell": {"a": 7.819, "b": 8.036, "c": 3.889}, "sites": [["Mo", "2a", 0, 0, 0], ["Mo", "4e", 0.25, 0.25, 0], ["Mo", "4j", 0, 0.2491, 0.5], ["Pt", "2b", 0.5, 0, 0], ["Pt", "4h", 0.2539, 0, 0.5]], "relaxed_in": "r²SCAN", "starting_structure": "a calculated one from the Alexandria database"}, "ground_state": {"method": "r²SCAN", "program": "our DFT code", "energy_above_hull_meV_per_atom": 63, "magnetic_order": "none"}, "notes_on_the_results": {"notes": ["Within 1.5 eV of the Fermi level the density of states, per eV and atom and averaged over about 0.1 eV, is highest (1.15) at the lower end of that range. Within 1.5 eV of the Fermi level it is lowest (0.60) at −0.30 eV."]}, "run_times": {"this_property": ["Our DFT code, r²SCAN single point with density of states (8 atoms, 441 k-points, 2,448-point k-mesh for the density of states): 23 s on 16 vCPUs (AMD EPYC)."]}}